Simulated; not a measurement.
{"formula": "Y5ScPd6", "space_group": "Immm", "property": "orbital make-up of the electronic states", "method": {"name": "r²SCAN, with Löwdin's projections of the states", "program": "our DFT code", "known_error": "In our tests on 61 crystals, our DFT code and VASP agreed within 0.05 eV on a centre and 1 point on a share nine times in ten, but another choice of orbitals often changes a share by 10 to 60% of itself, and typically moves a centre by 0.1 eV, or by 0.3 for an early metal's d and 0.7 for a metal's p."}, "notes": ["Our DFT code projects the states on free atoms' orbitals, made orthogonal by Löwdin's method, and our own script averages over energy, so counts and shares are approximate.", "A shell's centre is the mean energy of the middle 80% of its filled states, over all its element's atoms, and its marks are the means around their 10% and 90% points. Its count includes its share of the bonds, so a formally empty shell has one too.", "Energies are from the Fermi level, and states are counted down to −12 eV, or −17 for Y 4d and Sc 3d. A shell may have gaps between its marks, so its centre is a mean and needn't be a level. Weight in a distant band can pull a mark far out, and the centre too.", "Densities of states are of both spins, and are converged to about 5%, except beside narrow peaks and in dips. Those at the Fermi level are averaged over about 0.1 eV, so beside a steep edge they take in its tail.", "The rest of the states lies in shells that aren't named, such as most elements' outer s, or in no orbital, as between the atoms. Most metals' empty p shells aren't projected on, so their neighbours' counts and shares take in part of that weight.", "The d shells of Y and Sc are wide enough to take in part of the neighbours' states, so their weight in the filled states and at the Fermi level can be too high."], "structure": {"cell": {"a": 4.894, "b": 6.941, "c": 14.726}, "sites": [["Y", "2a", 0, 0, 0], ["Y", "4i", 0, 0, 0.3344], ["Y", "4j", 0.5, 0, 0.1668], ["Sc", "2d", 0.5, 0, 0.5], ["Pd", "4h", 0, 0.2377, 0.5], ["Pd", "8l", 0, 0.2599, 0.1594]], "relaxed_in": "r²SCAN", "starting_structure": "a calculated one from the Alexandria database"}, "values": {"filled_shells": {"Y 4d": {"electrons_per_atom": 2.0, "centre_eV": -2.49, "lower_mark_eV": -4.3, "upper_mark_eV": -0.3}, "Sc 3d": {"electrons_per_atom": 1.6, "centre_eV": -2.26, "lower_mark_eV": -4.2, "upper_mark_eV": -0.3}, "Pd 4d": {"electrons_per_atom": 9.3, "centre_eV": -3.48, "lower_mark_eV": -4.2, "upper_mark_eV": -2.5}}, "states_at_the_fermi_level_per_eV_per_atom": 0.58, "mean_states_per_eV_per_atom_in_ranges_from_the_fermi_level": {"−1.5 to 0 eV": 0.48, "−0.3 to 0 eV": 0.54, "0 to 0.3 eV": 0.65, "0 to 1.5 eV": 0.99}, "shares_at_the_fermi_level_percent": {"Y 4d": 49, "Pd 4d": 15, "Sc 3d": 10, "the rest": 27}, "states_at_the_fermi_level_per_eV_per_atom_of_its_element": {"Y 4d": 0.67, "Sc 3d": 0.71, "Pd 4d": 0.17}}, "ground_state": {"method": "r²SCAN", "program": "our DFT code", "energy_above_hull_meV_per_atom": 39, "magnetic_order": "none"}, "notes_on_the_results": {"notes": ["Within 1.5 eV of the Fermi level the density of states, per eV and atom and averaged over about 0.1 eV, is highest (1.63) at +1.25 eV. It stays above half of that from +0.73 to +1.48 eV. Within 1.5 eV of the Fermi level it is lowest (0.36) at −0.85 eV."]}, "run_times": {"this_property": ["Our DFT code, r²SCAN single point with density of states (12 atoms, 8×8×8 k-mesh, 14×14×14 k-mesh for the density of states): 56 s on 16 vCPUs (AMD EPYC)."]}}